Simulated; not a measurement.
{"formula": "Bi3AsTe2", "space_group": "C2/c", "property": "plasma frequency and Fermi velocity", "method": {"name": "r²SCAN+rVV10", "program": "The DFT code and BoltzTraP2 26.3.1", "known_error": "In our tests on 28 metals, its plasma frequencies missed the measured ones by 13% in the median and were mostly too high, most of all in the magnets Fe and FeSn, at 1.7 and 2.6 times the measured."}, "notes": ["The sums over the Fermi surface are at 300 K, without spin–orbit coupling. The plasma frequency is Drude's, unscreened. All electrons are taken to have one mean free path λ, which isn't calculated. Correlations that make electrons heavier are left out."], "caution": "Some of these results are doubtful; see the notes after them.", "values": {"plasma_frequency_eV": 6.07, "rms_fermi_velocity_1e5_m_per_s": 9.77, "resistivity_times_mean_free_path_1e-16_ohm_m2": 14.2, "lowest_plasma_frequency_eV": 4.28, "highest_plasma_frequency_eV": 7.87, "resistivity_times_mean_free_path_along_best_axis_1e-16_ohm_m2": 9.21, "resistivity_times_mean_free_path_along_worst_axis_1e-16_ohm_m2": 24.3}, "structure": {"cell": {"a": 8.386, "b": 12.779, "c": 7.219, "beta": 107.07}, "sites": [["Bi", "4c", 0.25, 0.25, 0], ["Bi", "8f", 0.2215, 0.0714, 0.4939], ["As", "4e", 0, 0.915, 0.25], ["Te", "4e", 0, 0.2476, 0.25], ["Te", "4e", 0, 0.5852, 0.25]], "relaxed_in": "r²SCAN+rVV10", "starting_structure": "a calculated one from the Alexandria database"}, "ground_state": {"method": "r²SCAN+rVV10", "program": "dft", "energy_above_hull_meV_per_atom": 121, "magnetic_order": "none"}, "notes_on_the_results": {"notes": ["The plasma frequency is 7.87 eV at 2° from a, 5.51 at 2° from the normal to the ab plane and 4.28 along b, with a root mean square of 6.07. On their own k-mesh, these sums have 0.46 states per eV and atom at the Fermi level.", "The resistivity times λ is 9.21 × 10⁻¹⁶ Ω m² along a, 16.1 normal to the ab plane and 24.3 along b, with a harmonic mean of 14.2.", "A check of the slopes at some points suggests that the interpolation makes the plasma frequency about 4% too low.", "The remaining notes are on the crystal's structure and ground state.", "Spin–orbit coupling takes the ground state's density of states at the Fermi level from 0.47 to 0.37 per eV per atom."]}, "run_times": {"this_property": ["r²SCAN+rVV10 single point with band energies, 19 runs (12 atoms, 150 k-points): from 15 s (bands at 64 k-points) to 1.9 min (bands at 1,436 k-points) on 16 vCPUs (AMD EPYC), summing to 20 min.", "BoltzTraP2, band interpolation and Boltzmann transport, 4 runs (12 atoms, 9 bands): from 7 s (64 irreducible k-points) to 15 s (1,233 irreducible k-points) on 4 vCPUs (AMD EPYC), summing to 42 s.", "BoltzTraP2, band interpolation and Boltzmann transport, 2 runs (12 atoms, 9 bands): 81 s (3,600 irreducible k-points) and 6.3 min (10,049 irreducible k-points) on 32 vCPUs (AMD EPYC).", "Together these used 9.4 vCPU-hours."]}}